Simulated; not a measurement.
{"formula": "Pd6InSb2", "space_group": "P-62m", "property": "Bader charges", "method": {"name": "r²SCAN, with Bader's analysis of the density", "program": "our DFT code", "known_error": "In our tests on over 100 crystals, our DFT code's and VASP's mean charges of an element differed by 0.01 e in the median, and by about 0.3 e at most, in perchlorates, where our DFT code's match a calculation with all the electrons."}, "notes": ["Sites are numbered by element in the order of the structure's list, and are given only where an element's atoms differ by 0.05 e or more.", "A Bader charge is not an oxidation state: in a salt it's usually smaller, and in an alloy it also counts how the atoms share the space.", "Our own script averages the atoms' charges, and gives any maximum of the density on a bond between two like atoms of a non-metal or metalloid to those atoms.", "Electrons between the atoms, as in an electride, count as an atom's unless the density has a maximum there.", "The values leave out spin–orbit coupling."], "structure": {"cell": {"a": 7.371, "c": 3.287}, "sites": [["Pd", "3f", 0.3769, 0, 0], ["Pd", "3g", 0.7076, 0, 0.5], ["In", "1a", 0, 0, 0], ["Sb", "2d", "1/3", "2/3", 0.5]], "relaxed_in": "r²SCAN", "starting_structure": "a calculated one from the Alexandria database"}, "values": {"mean_charges_e": {"Pd": -0.28, "In": 0.66, "Sb": 0.51}, "charges_of_unlike_sites_e": {"Pd1": -0.24, "Pd2": -0.32}, "mean_basin_volumes_Å3": {"Pd": 17.3, "In": 15.2, "Sb": 17.9}}, "ground_state": {"method": "r²SCAN", "program": "our DFT code", "energy_above_hull_meV_per_atom": 14, "magnetic_order": "none"}, "run_times": {"this_property": ["Our DFT code, r²SCAN single point with Bader charges (9 atoms, 735 k-points): 34 s on 4 vCPUs (AMD EPYC)."]}}